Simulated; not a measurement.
{"formula": "Ca2Pt3Al9", "space_group": "Cmcm", "property": "shifts of the vibrations at Γ with pressure", "method": {"name": "harmonic modes at Γ, from force constants by perturbation theory in r²SCAN, in cells with 2% less and more volume, with the shape and atoms relaxed", "program": "The DFT code, with our own scripts for the modes and their slopes", "known_error": "In our only test on a metal, Sb, the slope was nearly twice the measured one, while in 14 insulators without moments, half of 62 measured slopes, all under 10 cm⁻¹ per GPa, were met within 0.4."}, "notes": ["A Grüneisen parameter is −d ln ν/d ln V, and a slope is that times the frequency over the bulk modulus, both at zero pressure and 0 K.", "In our tests, two codes' Grüneisen parameters differed by up to 0.15 for lines above 170 cm⁻¹, and mostly by up to 0.4 for those from 90 to 150, and none under 90 was compared. For a line near 90 cm⁻¹ that pressure softens fast, they were −5.9 and −4.4.", "In our tests on 20 non-magnetic metals in r²SCAN, 1.5 times the k-points along each axis changed the highest line's Grüneisen parameter by 3% or less in 18, and by 10 and 14% in the other two.", "The k-points can move a metal's low modes far: in our tests a denser mesh raised one by half in one metal, and made a large imaginary one real in another.", "The values leave out spin–orbit coupling."], "caution": "Some of these results are doubtful; see the notes after them.", "structure": {"cell": {"a": 13.11, "b": 7.624, "c": 9.483}, "sites": [["Ca", "8g", 0.163, 0.1666, 0.25], ["Pt", "4a", 0, 0, 0], ["Pt", "8e", 0.329, 0, 0], ["Al", "4c", 0, 0.8689, 0.25], ["Al", "8f", 0, 0.3334, 0.0556], ["Al", "8g", 0.1023, 0.5578, 0.25], ["Al", "16h", 0.167, 0.1677, 0.5754]], "relaxed_in": "r²SCAN", "starting_structure": "a measured one from the Crystallography Open Database"}, "values": {"highest_mode_slope_cm-1_per_GPa": 5.2, "highest_mode_gruneisen_parameter": 1.48, "least_gruneisen_parameter_of_modes_from_50_cm-1": 0.97, "modes": [{"frequency_cm-1": 74, "symmetry": "B1u", "allowed_in": "infrared", "gruneisen_parameter": 1.6, "slope_cm-1_per_GPa": 1.0, "kinetic_energy_and_motion": "Pt 91%"}, {"frequency_cm-1": 83, "symmetry": "Au", "allowed_in": "neither Raman nor infrared", "gruneisen_parameter": 1.6, "slope_cm-1_per_GPa": 1.2, "kinetic_energy_and_motion": "Pt 91%"}, {"frequency_cm-1": 98, "symmetry": "B2g", "allowed_in": "Raman", "gruneisen_parameter": 1.4, "slope_cm-1_per_GPa": 1.2, "kinetic_energy_and_motion": "Pt 96%"}, {"frequency_cm-1": 101, "symmetry": "B2u", "allowed_in": "infrared", "gruneisen_parameter": 1.7, "slope_cm-1_per_GPa": 1.5, "kinetic_energy_and_motion": "Pt 80%"}, {"frequency_cm-1": 101, "symmetry": "B1g", "allowed_in": "Raman", "gruneisen_parameter": 1.7, "slope_cm-1_per_GPa": 1.5, "kinetic_energy_and_motion": "Pt 86%"}, {"frequency_cm-1": 102, "symmetry": "B1u", "allowed_in": "infrared", "gruneisen_parameter": 1.7, "slope_cm-1_per_GPa": 1.5, "kinetic_energy_and_motion": "Pt 96%"}, {"frequency_cm-1": 107, "symmetry": "B2u", "allowed_in": "infrared", "gruneisen_parameter": 2.2, "slope_cm-1_per_GPa": 2.0, "kinetic_energy_and_motion": "Pt 81%, Al 17%"}, {"frequency_cm-1": 117, "symmetry": "B1u", "allowed_in": "infrared", "gruneisen_parameter": 1.6, "slope_cm-1_per_GPa": 1.6, "kinetic_energy_and_motion": "Pt 94%"}, {"frequency_cm-1": 118, "symmetry": "B3g", "allowed_in": "Raman", "gruneisen_parameter": 1.6, "slope_cm-1_per_GPa": 1.7, "kinetic_energy_and_motion": "Pt 97%"}, {"frequency_cm-1": 119, "symmetry": "B2g", "allowed_in": "Raman", "gruneisen_parameter": 1.6, "slope_cm-1_per_GPa": 1.7, "kinetic_energy_and_motion": "Pt 97%"}, {"frequency_cm-1": 119, "symmetry": "Au", "allowed_in": "neither Raman nor infrared", "gruneisen_parameter": 1.6, "slope_cm-1_per_GPa": 1.6, "kinetic_energy_and_motion": "Pt 96%"}, {"frequency_cm-1": 120, "symmetry": "B1g", "allowed_in": "Raman", "gruneisen_parameter": 1.6, "slope_cm-1_per_GPa": 1.6, "kinetic_energy_and_motion": "Pt 92%"}, {"frequency_cm-1": 121, "symmetry": "B3u", "allowed_in": "infrared", "gruneisen_parameter": 1.5, "slope_cm-1_per_GPa": 1.6, "kinetic_energy_and_motion": "Pt 97%"}, {"frequency_cm-1": 121, "symmetry": "Ag", "allowed_in": "Raman", "gruneisen_parameter": 1.5, "slope_cm-1_per_GPa": 1.6, "kinetic_energy_and_motion": "Pt 91%"}, {"frequency_cm-1": 124, "symmetry": "B2u", "allowed_in": "infrared", "gruneisen_parameter": 2.0, "slope_cm-1_per_GPa": 2.2, "kinetic_energy_and_motion": "Pt 90%"}, {"frequency_cm-1": 134, "symmetry": "B1u", "allowed_in": "infrared", "gruneisen_parameter": 1.9, "slope_cm-1_per_GPa": 2.2, "kinetic_energy_and_motion": "Al 41%, Ca 31%, Pt 28%"}, {"frequency_cm-1": 135, "symmetry": "B2u", "allowed_in": "infrared", "gruneisen_parameter": 1.3, "slope_cm-1_per_GPa": 1.5, "kinetic_energy_and_motion": "Al 51%, Pt 28%, Ca 21%"}, {"frequency_cm-1": 139, "symmetry": "Ag", "allowed_in": "Raman", "gruneisen_parameter": 1.4, "slope_cm-1_per_GPa": 1.6, "kinetic_energy_and_motion": "Al 63%, Ca 32%"}, {"frequency_cm-1": 157, "symmetry": "B1g", "allowed_in": "Raman", "gruneisen_parameter": 1.9, "slope_cm-1_per_GPa": 2.6, "kinetic_energy_and_motion": "Ca 46%, Al 36%, Pt 18%"}, {"frequency_cm-1": 158, "symmetry": "B3u", "allowed_in": "infrared", "gruneisen_parameter": 1.8, "slope_cm-1_per_GPa": 2.5, "kinetic_energy_and_motion": "Ca 44%, Al 37%, Pt 19%"}, {"frequency_cm-1": 164, "symmetry": "B2u", "allowed_in": "infrared", "gruneisen_parameter": 2.0, "slope_cm-1_per_GPa": 2.9, "kinetic_energy_and_motion": "Ca 40%, Pt 35%, Al 25%"}, {"frequency_cm-1": 164, "symmetry": "Ag", "allowed_in": "Raman", "gruneisen_parameter": 1.7, "slope_cm-1_per_GPa": 2.4, "kinetic_energy_and_motion": "Ca 59%, Al 39%"}, {"frequency_cm-1": 173, "symmetry": "B3g", "allowed_in": "Raman", "gruneisen_parameter": 1.76, "slope_cm-1_per_GPa": 2.6, "kinetic_energy_and_motion": "Al 93%"}, {"frequency_cm-1": 174, "symmetry": "B1g", "allowed_in": "Raman", "gruneisen_parameter": 1.74, "slope_cm-1_per_GPa": 2.6, "kinetic_energy_and_motion": "Ca 70%, Al 29%"}, {"frequency_cm-1": 174, "symmetry": "B3u", "allowed_in": "infrared", "gruneisen_parameter": 1.73, "slope_cm-1_per_GPa": 2.6, "kinetic_energy_and_motion": "Ca 65%, Al 24%"}, {"frequency_cm-1": 179, "symmetry": "Au", "allowed_in": "neither Raman nor infrared", "gruneisen_parameter": 1.7, "slope_cm-1_per_GPa": 2.6, "kinetic_energy_and_motion": "Ca 71%, Al 26%"}, {"frequency_cm-1": 182, "symmetry": "B2u", "allowed_in": "infrared", "gruneisen_parameter": 1.8, "slope_cm-1_per_GPa": 2.8, "kinetic_energy_and_motion": "Al 54%, Ca 40%"}, {"frequency_cm-1": 184, "symmetry": "B2g", "allowed_in": "Raman", "gruneisen_parameter": 1.73, "slope_cm-1_per_GPa": 2.8, "kinetic_energy_and_motion": "Ca 74%, Al 24%"}, {"frequency_cm-1": 190, "symmetry": "B1u", "allowed_in": "infrared", "gruneisen_parameter": 1.72, "slope_cm-1_per_GPa": 2.8, "kinetic_energy_and_motion": "Al 84%"}, {"frequency_cm-1": 194, "symmetry": "B1g", "allowed_in": "Raman", "gruneisen_parameter": 1.28, "slope_cm-1_per_GPa": 2.1, "kinetic_energy_and_motion": "Al 87%"}, {"frequency_cm-1": 195, "symmetry": "Ag", "allowed_in": "Raman", "gruneisen_parameter": 1.65, "slope_cm-1_per_GPa": 2.8, "kinetic_energy_and_motion": "Ca 51%, Al 49%"}, {"frequency_cm-1": 201, "symmetry": "B3u", "allowed_in": "infrared", "gruneisen_parameter": 1.42, "slope_cm-1_per_GPa": 2.5, "kinetic_energy_and_motion": "Al 76%, Ca 23%"}, {"frequency_cm-1": 204, "symmetry": "B3g", "allowed_in": "Raman", "gruneisen_parameter": 1.85, "slope_cm-1_per_GPa": 3.2, "kinetic_energy_and_motion": "Ca 73%, Al 26%"}, {"frequency_cm-1": 214, "symmetry": "B3u", "allowed_in": "infrared", "gruneisen_parameter": 1.42, "slope_cm-1_per_GPa": 2.6, "kinetic_energy_and_motion": "Al 96%"}, {"frequency_cm-1": 220, "symmetry": "B1g", "allowed_in": "Raman", "gruneisen_parameter": 1.61, "slope_cm-1_per_GPa": 3.1, "kinetic_energy_and_motion": "Al 98%"}, {"frequency_cm-1": 227, "symmetry": "B2u", "allowed_in": "infrared", "gruneisen_parameter": 1.44, "slope_cm-1_per_GPa": 2.8, "kinetic_energy_and_motion": "Al 89%"}, {"frequency_cm-1": 237, "symmetry": "B1g", "allowed_in": "Raman", "gruneisen_parameter": 1.29, "slope_cm-1_per_GPa": 2.6, "kinetic_energy_and_motion": "Al 88%"}, {"frequency_cm-1": 239, "symmetry": "B2g", "allowed_in": "Raman", "gruneisen_parameter": 2.08, "slope_cm-1_per_GPa": 4.3, "kinetic_energy_and_motion": "Al 99%"}, {"frequency_cm-1": 240, "symmetry": "B1u", "allowed_in": "infrared", "gruneisen_parameter": 1.94, "slope_cm-1_per_GPa": 4.0, "kinetic_energy_and_motion": "Al 99%"}, {"frequency_cm-1": 242, "symmetry": "B2u", "allowed_in": "infrared", "gruneisen_parameter": 1.37, "slope_cm-1_per_GPa": 2.9, "kinetic_energy_and_motion": "Al 88%"}, {"frequency_cm-1": 247, "symmetry": "Au", "allowed_in": "neither Raman nor infrared", "gruneisen_parameter": 1.25, "slope_cm-1_per_GPa": 2.7, "kinetic_energy_and_motion": "Al 91%"}, {"frequency_cm-1": 247, "symmetry": "B2g", "allowed_in": "Raman", "gruneisen_parameter": 1.11, "slope_cm-1_per_GPa": 2.4, "kinetic_energy_and_motion": "Al 94%"}, {"frequency_cm-1": 249, "symmetry": "Ag", "allowed_in": "Raman", "gruneisen_parameter": 1.24, "slope_cm-1_per_GPa": 2.7, "kinetic_energy_and_motion": "Al 77%, Ca 23%"}, {"frequency_cm-1": 249, "symmetry": "B1u", "allowed_in": "infrared", "gruneisen_parameter": 2.03, "slope_cm-1_per_GPa": 4.4, "kinetic_energy_and_motion": "Al 78%"}, {"frequency_cm-1": 251, "symmetry": "B3u", "allowed_in": "infrared", "gruneisen_parameter": 1.27, "slope_cm-1_per_GPa": 2.8, "kinetic_energy_and_motion": "Al 82%, Ca 17%"}, {"frequency_cm-1": 259, "symmetry": "Ag", "allowed_in": "Raman", "gruneisen_parameter": 1.15, "slope_cm-1_per_GPa": 2.6, "kinetic_energy_and_motion": "Al 100%"}, {"frequency_cm-1": 262, "symmetry": "B1u", "allowed_in": "infrared", "gruneisen_parameter": 2.05, "slope_cm-1_per_GPa": 4.7, "kinetic_energy_and_motion": "Al 91%"}, {"frequency_cm-1": 267, "symmetry": "B2u", "allowed_in": "infrared", "gruneisen_parameter": 1.73, "slope_cm-1_per_GPa": 4.0, "kinetic_energy_and_motion": "Al 76%, Ca 19%"}, {"frequency_cm-1": 269, "symmetry": "Au", "allowed_in": "neither Raman nor infrared", "gruneisen_parameter": 1.87, "slope_cm-1_per_GPa": 4.3, "kinetic_energy_and_motion": "Al 94%"}, {"frequency_cm-1": 274, "symmetry": "B3u", "allowed_in": "infrared", "gruneisen_parameter": 1.66, "slope_cm-1_per_GPa": 3.9, "kinetic_energy_and_motion": "Al 71%, Ca 23%"}, {"frequency_cm-1": 274, "symmetry": "B3g", "allowed_in": "Raman", "gruneisen_parameter": 0.97, "slope_cm-1_per_GPa": 2.3, "kinetic_energy_and_motion": "Al 97%"}, {"frequency_cm-1": 281, "symmetry": "B1g", "allowed_in": "Raman", "gruneisen_parameter": 1.68, "slope_cm-1_per_GPa": 4.1, "kinetic_energy_and_motion": "Al 67%, Ca 33%"}, {"frequency_cm-1": 289, "symmetry": "B3g", "allowed_in": "Raman", "gruneisen_parameter": 1.8, "slope_cm-1_per_GPa": 4.5, "kinetic_energy_and_motion": "Al 98%"}, {"frequency_cm-1": 290, "symmetry": "Au", "allowed_in": "neither Raman nor infrared", "gruneisen_parameter": 2.0, "slope_cm-1_per_GPa": 5.0, "kinetic_energy_and_motion": "Al 97%"}, {"frequency_cm-1": 291, "symmetry": "B2u", "allowed_in": "infrared", "gruneisen_parameter": 1.61, "slope_cm-1_per_GPa": 4.1, "kinetic_energy_and_motion": "Al 63%, Ca 36%"}, {"frequency_cm-1": 293, "symmetry": "B3g", "allowed_in": "Raman", "gruneisen_parameter": 1.89, "slope_cm-1_per_GPa": 4.8, "kinetic_energy_and_motion": "Al 87%"}, {"frequency_cm-1": 303, "symmetry": "Ag", "allowed_in": "Raman", "gruneisen_parameter": 1.48, "slope_cm-1_per_GPa": 3.9, "kinetic_energy_and_motion": "Al 87%"}, {"frequency_cm-1": 308, "symmetry": "B1g", "allowed_in": "Raman", "gruneisen_parameter": 1.43, "slope_cm-1_per_GPa": 3.8, "kinetic_energy_and_motion": "Al 89%"}, {"frequency_cm-1": 313, "symmetry": "B2u", "allowed_in": "infrared", "gruneisen_parameter": 1.54, "slope_cm-1_per_GPa": 4.2, "kinetic_energy_and_motion": "Al 98%"}, {"frequency_cm-1": 313, "symmetry": "B3u", "allowed_in": "infrared", "gruneisen_parameter": 1.5, "slope_cm-1_per_GPa": 4.1, "kinetic_energy_and_motion": "Al 98%"}, {"frequency_cm-1": 317, "symmetry": "B1u", "allowed_in": "infrared", "gruneisen_parameter": 1.49, "slope_cm-1_per_GPa": 4.1, "kinetic_energy_and_motion": "Al 75%, Ca 25%"}, {"frequency_cm-1": 323, "symmetry": "Ag", "allowed_in": "Raman", "gruneisen_parameter": 1.37, "slope_cm-1_per_GPa": 3.8, "kinetic_energy_and_motion": "Al 92%"}, {"frequency_cm-1": 324, "symmetry": "B3g", "allowed_in": "Raman", "gruneisen_parameter": 1.6, "slope_cm-1_per_GPa": 4.5, "kinetic_energy_and_motion": "Al 100%"}, {"frequency_cm-1": 326, "symmetry": "B2g", "allowed_in": "Raman", "gruneisen_parameter": 1.75, "slope_cm-1_per_GPa": 4.9, "kinetic_energy_and_motion": "Al 99%"}, {"frequency_cm-1": 327, "symmetry": "B1g", "allowed_in": "Raman", "gruneisen_parameter": 1.38, "slope_cm-1_per_GPa": 3.9, "kinetic_energy_and_motion": "Al 95%"}, {"frequency_cm-1": 327, "symmetry": "B2g", "allowed_in": "Raman", "gruneisen_parameter": 1.9, "slope_cm-1_per_GPa": 5.4, "kinetic_energy_and_motion": "Al 98%"}, {"frequency_cm-1": 336, "symmetry": "B1u", "allowed_in": "infrared", "gruneisen_parameter": 1.97, "slope_cm-1_per_GPa": 5.7, "kinetic_energy_and_motion": "Al 94%"}, {"frequency_cm-1": 337, "symmetry": "B2u", "allowed_in": "infrared", "gruneisen_parameter": 1.55, "slope_cm-1_per_GPa": 4.5, "kinetic_energy_and_motion": "Al 94%"}, {"frequency_cm-1": 340, "symmetry": "Au", "allowed_in": "neither Raman nor infrared", "gruneisen_parameter": 1.31, "slope_cm-1_per_GPa": 3.9, "kinetic_energy_and_motion": "Al 81%, Ca 19%"}, {"frequency_cm-1": 343, "symmetry": "Ag", "allowed_in": "Raman", "gruneisen_parameter": 1.52, "slope_cm-1_per_GPa": 4.5, "kinetic_energy_and_motion": "Al 93%"}, {"frequency_cm-1": 345, "symmetry": "B2g", "allowed_in": "Raman", "gruneisen_parameter": 1.34, "slope_cm-1_per_GPa": 4.0, "kinetic_energy_and_motion": "Al 82%, Ca 18%"}, {"frequency_cm-1": 357, "symmetry": "B3u", "allowed_in": "infrared", "gruneisen_parameter": 1.53, "slope_cm-1_per_GPa": 4.7, "kinetic_energy_and_motion": "Al 90%"}, {"frequency_cm-1": 357, "symmetry": "B2u", "allowed_in": "infrared", "gruneisen_parameter": 1.18, "slope_cm-1_per_GPa": 3.6, "kinetic_energy_and_motion": "Al 99%"}, {"frequency_cm-1": 360, "symmetry": "B1u", "allowed_in": "infrared", "gruneisen_parameter": 2.0, "slope_cm-1_per_GPa": 6.2, "kinetic_energy_and_motion": "Al 96%"}, {"frequency_cm-1": 363, "symmetry": "B3g", "allowed_in": "Raman", "gruneisen_parameter": 1.85, "slope_cm-1_per_GPa": 5.8, "kinetic_energy_and_motion": "Al 96%"}, {"frequency_cm-1": 364, "symmetry": "Ag", "allowed_in": "Raman", "gruneisen_parameter": 1.17, "slope_cm-1_per_GPa": 3.7, "kinetic_energy_and_motion": "Al 99%"}, {"frequency_cm-1": 369, "symmetry": "B1g", "allowed_in": "Raman", "gruneisen_parameter": 1.69, "slope_cm-1_per_GPa": 5.4, "kinetic_energy_and_motion": "Al 97%"}, {"frequency_cm-1": 378, "symmetry": "B3u", "allowed_in": "infrared", "gruneisen_parameter": 1.4, "slope_cm-1_per_GPa": 4.6, "kinetic_energy_and_motion": "Al 96%"}, {"frequency_cm-1": 380, "symmetry": "Ag", "allowed_in": "Raman", "gruneisen_parameter": 1.35, "slope_cm-1_per_GPa": 4.4, "kinetic_energy_and_motion": "Al 95%"}, {"frequency_cm-1": 400, "symmetry": "Au", "allowed_in": "neither Raman nor infrared", "gruneisen_parameter": 1.43, "slope_cm-1_per_GPa": 5.0, "kinetic_energy_and_motion": "Al 100%"}, {"frequency_cm-1": 409, "symmetry": "B3g", "allowed_in": "Raman", "gruneisen_parameter": 1.48, "slope_cm-1_per_GPa": 5.2, "kinetic_energy_and_motion": "Al 100%"}], "bulk_modulus_GPa": 116, "percent_change_of_axes_for_1_percent_of_volume": {"a": 0.29, "b": 0.29, "c": 0.43}}, "ground_state": {"method": "r²SCAN", "program": "dft", "energy_above_hull_meV_per_atom": 0, "magnetic_order": "none"}, "notes_on_the_results": {"notes": ["If it's really a metal, free electrons largely hide the infrared lines.", "A separate calculation of its harmonic spectrum, by frozen waves, found no imaginary mode at its own wavevectors."]}, "run_times": {"this_property": ["r²SCAN relaxation in a fixed cell, 6 runs (28 atoms, 192 k-points): from 15 s (3 steps) to 4.0 min (4 steps) on 16 vCPUs, summing to 6.8 min.", "r²SCAN DFPT Γ-point phonons with their ground state, 3 runs (28 atoms, 192 k-points): 41 min to 2.0 h each on 16 vCPUs, summing to 3.6 h.", "Together these used 60 vCPU-hours."]}}